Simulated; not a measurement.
{"material": "amorphous Sc₀.₆Ti₀.₄O₁.₂₄N₀.₃₁ on GaN", "family": "amorphous insulators on GaN and silicon carbide", "design": {"channel": "GaN", "host": "Sc", "guest": "Ti", "share": 0.4, "nitrogen": 0.2}, "what": "one periodic stack of amorphous Sc₀.₆Ti₀.₄O₁.₂₄N₀.₃₁ and GaN(0001), with two interfaces", "formula": "Ga120Sc27Ti18H18N135O63", "method": "Quenched from the melt with the learned potential PET-MAD, and partly relaxed in r²SCAN with the channel's inner planes held. The barriers use this stack's line-up, HSE06 edges for the channel, and dielectric-dependent PBE0 edges for the vibrating glass. The channel is two mirrored halves, whose backs are capped with hydrogen and face each other across a gap.", "check_against_measurements": {"summary": "Barriers for holes were compared with 18 photoemission values from three groups, mostly of simple oxides on GaN. A change of insulator within one group's values was 0.63 eV off, against 1.03 eV for predicting no change, but among the metal oxides alone it was hardly better than predicting no change. Barriers for electrons failed the same check (1.6 eV off, no better than no change), and oxynitrides, the interface's own dipole and the other properties are unchecked.", "properties": {"barrier for holes": {"bar": "missed, with an error in a change of 0.63 eV, where 0.5 was allowed and predicting no change gives 1.03", "least_change_taken_as_resolved": "0.65 eV"}}, "failed": {"barrier for electrons": "an error in a change of 1.63 eV, against a bar of 0.50 and 1.60 for predicting no change"}}, "known_limit": "Against 12 measured cases on GaN and SiC, ten of this method's conduction edges were within about 0.8 eV, as often high as low. MgO's was about 3 eV too low, and that of an oxide of Al and Ti 1.5 eV too high. So a change in the barrier for electrons between insulators was no better than predicting none.", "caveats": ["By our own rule, a cell is partly crystallised if its cations' strongest Bragg peak is over half a perfect crystal's. Glassy ones have 0.15 to 0.4 of it, and some lie between.", "The hybrid's gaps of these glasses can miss those of real films by about 2 eV either way. Silica's is 9.9 eV against a measured 8.9 (Afanas'ev and Stesmans, 2000), and MgO's barriers on GaN are 2.3 eV for holes and 0.1 for electrons, against a measured 1.2 and 2.8 (Supardan and colleagues, 2019)."], "quench_ps": 14.1, "partly_crystallised": false, "strongest_bragg_peak_of_the_cations": 0.495, "barriers_ev": {"electrons": 0.601, "holes": 0.262}, "r2scan_gap_at_one_k_point_ev": 2.259, "largest_force_left_ev_angstrom": 0.05, "structure_from_learned_potential": {"lattice_angstrom": [[9.567, 5.524, 0.0], [-9.567, 5.524, 0.0], [0.0, 0.0, 44.198]], "sites_fractional": [["Ga", 0.9987, 0.5042, 0.6364], ["Ga", 0.1644, 0.8356, 0.6376], ["Ga", 0.9984, 0.0017, 0.6315], ["Ga", 0.1677, 0.3422, 0.6316], ["Ga", 0.3328, 0.6713, 0.6354], ["Ga", 0.3282, 0.1664, 0.6341], ["Ga", 0.4984, 0.5041, 0.6354], ["Ga", 0.6636, 0.8357, 0.6352], ["Ga", 0.4965, 0.0007, 0.6375], ["Ga", 0.6634, 0.3342, 0.6348], ["Ga", 0.8318, 0.6694, 0.635], ["Ga", 0.829, 0.1692, 0.6334], ["N", 0.1639, 0.6696, 0.6212], ["N", 0.3301, 0.9995, 0.6207], ["N", 0.1648, 0.1713, 0.6195], ["N", 0.3359, 0.5068, 0.6195], ["N", 0.4987, 0.837, 0.6205], ["N", 0.4969, 0.3353, 0.6211], ["N", 0.6661, 0.6693, 0.6204], ["N", 0.8306, 0.0026, 0.6198], ["N", 0.6618, 0.1676, 0.6205], ["N", 0.831, 0.5019, 0.6215], ["N", 0.9989, 0.8334, 0.6203], ["N", 0.9956, 0.3374, 0.6198], ["Ga", 0.1664, 0.6673, 0.5769], ["Ga", 0.333, 0.999, 0.5767], ["Ga", 0.167, 0.1672, 0.5753], ["Ga", 0.3347, 0.5018, 0.5757], ["Ga", 0.4998, 0.8341, 0.5765], ["Ga", 0.4996, 0.3338, 0.5764], ["Ga", 0.6667, 0.6671, 0.5763], ["Ga", 0.8323, 0.0, 0.5757], ["Ga", 0.6651, 0.1661, 0.5763], ["Ga", 0.8335, 0.5002, 0.5766], ["Ga", 0.0004, 0.8324, 0.5761], ["Ga", 0.9989, 0.3341, 0.5758], ["N", 0.0, 0.5, 0.5616], ["N", 0.1667, 0.8333, 0.5616], ["N", 0.0, 0.0, 0.5616], ["N", 0.1667, 0.3333, 0.5616], ["N", 0.3333, 0.6667, 0.5616], ["N", 0.3333, 0.1667, 0.5616], ["N", 0.5, 0.5, 0.5616], ["N", 0.6667, 0.8333, 0.5616], ["N", 0.5, 0.0, 0.5616], ["N", 0.6667, 0.3333, 0.5616], ["N", 0.8333, 0.6667, 0.5616], ["N", 0.8333, 0.1667, 0.5616], ["Ga", 0.0, 0.5, 0.5173], ["Ga", 0.1667, 0.8333, 0.5173], ["Ga", 0.0, 0.0, 0.5173], ["Ga", 0.1667, 0.3333, 0.5173], ["Ga", 0.3333, 0.6667, 0.5173], ["Ga", 0.3333, 0.1667, 0.5173], ["Ga", 0.5, 0.5, 0.5173], ["Ga", 0.6667, 0.8333, 0.5173], ["Ga", 0.5, 0.0, 0.5173], ["Ga", 0.6667, 0.3333, 0.5173], ["Ga", 0.8333, 0.6667, 0.5173], ["Ga", 0.8333, 0.1667, 0.5173], ["N", 0.1667, 0.6667, 0.5028], ["N", 0.3333, 1.0, 0.5028], ["N", 0.1667, 0.1667, 0.5028], ["N", 0.3333, 0.5, 0.5028], ["N", 0.5, 0.8333, 0.5028], ["N", 0.5, 0.3333, 0.5028], ["N", 0.6667, 0.6667, 0.5028], ["N", 0.8333, 1.0, 0.5028], ["N", 0.6667, 0.1667, 0.5028], ["N", 0.8333, 0.5, 0.5028], ["N", 0.0, 0.8333, 0.5028], ["N", 1.0, 0.3333, 0.5028], ["Ga", 0.1667, 0.6667, 0.4585], ["Ga", 0.3333, 1.0, 0.4585], ["Ga", 0.1667, 0.1667, 0.4585], ["Ga", 0.3333, 0.5, 0.4585], ["Ga", 0.5, 0.8333, 0.4585], ["Ga", 0.5, 0.3333, 0.4585], ["Ga", 0.6667, 0.6667, 0.4585], ["Ga", 0.8333, 1.0, 0.4585], ["Ga", 0.6667, 0.1667, 0.4585], ["Ga", 0.8333, 0.5, 0.4585], ["Ga", 0.0, 0.8333, 0.4585], ["Ga", 1.0, 0.3333, 0.4585], ["N", 0.0, 0.5, 0.444], ["N", 0.1667, 0.8333, 0.444], ["N", 0.0, 0.0, 0.444], ["N", 0.1667, 0.3333, 0.444], ["N", 0.3333, 0.6667, 0.444], ["N", 0.3333, 0.1667, 0.444], ["N", 0.5, 0.5, 0.444], ["N", 0.6667, 0.8333, 0.444], ["N", 0.5, 0.0, 0.444], ["N", 0.6667, 0.3333, 0.444], ["N", 0.8333, 0.6667, 0.444], ["N", 0.8333, 0.1667, 0.444], ["Ga", 0.0, 0.5, 0.3998], ["Ga", 0.1667, 0.8333, 0.3998], ["Ga", 0.0, 0.0, 0.3998], ["Ga", 0.1667, 0.3333, 0.3998], ["Ga", 0.3333, 0.6667, 0.3998], ["Ga", 0.3333, 0.1667, 0.3998], ["Ga", 0.5, 0.5, 0.3998], ["Ga", 0.6667, 0.8333, 0.3998], ["Ga", 0.5, 0.0, 0.3998], ["Ga", 0.6667, 0.3333, 0.3998], ["Ga", 0.8333, 0.6667, 0.3998], ["Ga", 0.8333, 0.1667, 0.3998], ["N", 0.1667, 0.6667, 0.3853], ["N", 0.3333, 1.0, 0.3853], ["N", 0.1667, 0.1667, 0.3853], ["N", 0.3333, 0.5, 0.3853], ["N", 0.5, 0.8333, 0.3853], ["N", 0.5, 0.3333, 0.3853], ["N", 0.6667, 0.6667, 0.3853], ["N", 0.8333, 1.0, 0.3853], ["N", 0.6667, 0.1667, 0.3853], ["N", 0.8333, 0.5, 0.3853], ["N", 0.0, 0.8333, 0.3853], ["N", 1.0, 0.3333, 0.3853], ["H", 0.3333, 1.0, 0.3622], ["H", 0.1667, 0.1667, 0.3622], ["H", 0.3333, 0.5, 0.3622], ["H", 0.5, 0.8333, 0.3622], ["H", 0.6667, 0.6667, 0.3622], ["H", 0.6667, 0.1667, 0.3622], ["H", 0.8333, 0.5, 0.3622], ["H", 0.0, 0.8333, 0.3622], ["H", 1.0, 0.3333, 0.3622], ["Ga", 0.0011, 0.4993, 0.9967], ["Ga", 0.1671, 0.8332, 0.0001], ["Ga", 0.0015, 0.9982, 0.9991], ["Ga", 0.1656, 0.3323, 0.9988], ["Ga", 0.3322, 0.6627, 0.0003], ["Ga", 0.333, 0.1683, 0.0035], ["Ga", 0.5001, 0.5006, 0.0014], ["Ga", 0.6662, 0.8304, 0.0005], ["Ga", 0.5012, 0.0001, 0.0012], ["Ga", 0.6668, 0.3321, 0.0014], ["Ga", 0.8323, 0.6632, 0.9983], ["Ga", 0.8363, 0.1645, 0.0002], ["N", 0.1662, 0.6652, 0.0136], ["N", 0.3341, 0.0001, 0.015], ["N", 0.1638, 0.1666, 0.0149], ["N", 0.3322, 0.4971, 0.0149], ["N", 0.4985, 0.8312, 0.0146], ["N", 0.5021, 0.3351, 0.0156], ["N", 0.6679, 0.665, 0.0147], ["N", 0.8341, 0.9972, 0.014], ["N", 0.6697, 0.1662, 0.0145], ["N", 0.8352, 0.4987, 0.0138], ["N", 0.9982, 0.8302, 0.0138], ["N", 0.0002, 0.3338, 0.0142], ["Ga", 0.1661, 0.6658, 0.0582], ["Ga", 0.3333, 0.9993, 0.0592], ["Ga", 0.1653, 0.1669, 0.0589], ["Ga", 0.3328, 0.4993, 0.0589], ["Ga", 0.4998, 0.8327, 0.0588], ["Ga", 0.5008, 0.3342, 0.0595], ["Ga", 0.6674, 0.6666, 0.0588], ["Ga", 0.8338, 0.9999, 0.0585], ["Ga", 0.6677, 0.1669, 0.0589], ["Ga", 0.8345, 0.5004, 0.0581], ["Ga", 0.9993, 0.8326, 0.0582], ["Ga", 0.0004, 0.3342, 0.0582], ["N", 0.0, 0.5, 0.0732], ["N", 0.1667, 0.8333, 0.0732], ["N", 0.0, 0.0, 0.0732], ["N", 0.1667, 0.3333, 0.0732], ["N", 0.3333, 0.6667, 0.0732], ["N", 0.3333, 0.1667, 0.0732], ["N", 0.5, 0.5, 0.0732], ["N", 0.6667, 0.8333, 0.0732], ["N", 0.5, 0.0, 0.0732], ["N", 0.6667, 0.3333, 0.0732], ["N", 0.8333, 0.6667, 0.0732], ["N", 0.8333, 0.1667, 0.0732], ["Ga", 0.0, 0.5, 0.1175], ["Ga", 0.1667, 0.8333, 0.1175], ["Ga", 0.0, 0.0, 0.1175], ["Ga", 0.1667, 0.3333, 0.1175], ["Ga", 0.3333, 0.6667, 0.1175], ["Ga", 0.3333, 0.1667, 0.1175], ["Ga", 0.5, 0.5, 0.1175], ["Ga", 0.6667, 0.8333, 0.1175], ["Ga", 0.5, 0.0, 0.1175], ["Ga", 0.6667, 0.3333, 0.1175], ["Ga", 0.8333, 0.6667, 0.1175], ["Ga", 0.8333, 0.1667, 0.1175], ["N", 0.1667, 0.6667, 0.132], ["N", 0.3333, 1.0, 0.132], ["N", 0.1667, 0.1667, 0.132], ["N", 0.3333, 0.5, 0.132], ["N", 0.5, 0.8333, 0.132], ["N", 0.5, 0.3333, 0.132], ["N", 0.6667, 0.6667, 0.132], ["N", 0.8333, 1.0, 0.132], ["N", 0.6667, 0.1667, 0.132], ["N", 0.8333, 0.5, 0.132], ["N", 0.0, 0.8333, 0.132], ["N", 1.0, 0.3333, 0.132], ["Ga", 0.1667, 0.6667, 0.1763], ["Ga", 0.3333, 1.0, 0.1763], ["Ga", 0.1667, 0.1667, 0.1763], ["Ga", 0.3333, 0.5, 0.1763], ["Ga", 0.5, 0.8333, 0.1763], ["Ga", 0.5, 0.3333, 0.1763], ["Ga", 0.6667, 0.6667, 0.1763], ["Ga", 0.8333, 1.0, 0.1763], ["Ga", 0.6667, 0.1667, 0.1763], ["Ga", 0.8333, 0.5, 0.1763], ["Ga", 0.0, 0.8333, 0.1763], ["Ga", 1.0, 0.3333, 0.1763], ["N", 0.0, 0.5, 0.1908], ["N", 0.1667, 0.8333, 0.1908], ["N", 0.0, 0.0, 0.1908], ["N", 0.1667, 0.3333, 0.1908], ["N", 0.3333, 0.6667, 0.1908], ["N", 0.3333, 0.1667, 0.1908], ["N", 0.5, 0.5, 0.1908], ["N", 0.6667, 0.8333, 0.1908], ["N", 0.5, 0.0, 0.1908], ["N", 0.6667, 0.3333, 0.1908], ["N", 0.8333, 0.6667, 0.1908], ["N", 0.8333, 0.1667, 0.1908], ["Ga", 0.0, 0.5, 0.235], ["Ga", 0.1667, 0.8333, 0.235], ["Ga", 0.0, 0.0, 0.235], ["Ga", 0.1667, 0.3333, 0.235], ["Ga", 0.3333, 0.6667, 0.235], ["Ga", 0.3333, 0.1667, 0.235], ["Ga", 0.5, 0.5, 0.235], ["Ga", 0.6667, 0.8333, 0.235], ["Ga", 0.5, 0.0, 0.235], ["Ga", 0.6667, 0.3333, 0.235], ["Ga", 0.8333, 0.6667, 0.235], ["Ga", 0.8333, 0.1667, 0.235], ["N", 0.1667, 0.6667, 0.2495], ["N", 0.3333, 1.0, 0.2495], ["N", 0.1667, 0.1667, 0.2495], ["N", 0.3333, 0.5, 0.2495], ["N", 0.5, 0.8333, 0.2495], ["N", 0.5, 0.3333, 0.2495], ["N", 0.6667, 0.6667, 0.2495], ["N", 0.8333, 1.0, 0.2495], ["N", 0.6667, 0.1667, 0.2495], ["N", 0.8333, 0.5, 0.2495], ["N", 0.0, 0.8333, 0.2495], ["N", 1.0, 0.3333, 0.2495], ["H", 0.3333, 1.0, 0.2726], ["H", 0.1667, 0.1667, 0.2726], ["H", 0.3333, 0.5, 0.2726], ["H", 0.5, 0.8333, 0.2726], ["H", 0.6667, 0.6667, 0.2726], ["H", 0.6667, 0.1667, 0.2726], ["H", 0.8333, 0.5, 0.2726], ["H", 0.0, 0.8333, 0.2726], ["H", 1.0, 0.3333, 0.2726], ["O", 0.1584, 0.8598, 0.7896], ["O", 0.662, 0.3362, 0.6779], ["Sc", 0.6691, 0.8452, 0.8739], ["O", 0.3578, 0.348, 0.9108], ["N", 0.749, 0.9933, 0.7762], ["Ti", 0.738, 0.1614, 0.7759], ["Sc", 0.6736, 0.6728, 0.931], ["O", 0.5156, 0.684, 0.906], ["O", 0.3148, 0.0395, 0.7282], ["O", 0.9247, 0.3291, 0.7736], ["Sc", 0.1984, 0.0232, 0.9346], ["N", 0.7539, 0.6113, 0.7936], ["O", 0.3392, 0.7784, 0.9061], ["O", 0.2298, 0.4883, 0.9002], ["Sc", 0.6606, 0.0023, 0.7041], ["Ti", 0.3518, 0.5545, 0.8028], ["Sc", 0.896, 0.0519, 0.8158], ["Sc", 0.7202, 0.7473, 0.7675], ["O", 0.5222, 0.0044, 0.9595], ["O", 0.9999, 0.0017, 0.6742], ["O", 0.1592, 0.3606, 0.6728], ["O", 0.3409, 0.6546, 0.9578], ["O", 0.9973, 0.774, 0.8424], ["O", 0.3366, 0.1862, 0.9619], ["O", 0.584, 0.1889, 0.855], ["O", 0.9778, 0.2303, 0.9014], ["Sc", 0.8341, 0.3355, 0.7046], ["N", 0.3558, 0.1552, 0.7979], ["Ti", 0.4792, 0.3233, 0.9375], ["O", 0.4989, 0.8361, 0.7302], ["Ti", 0.825, 0.5082, 0.7735], ["N", 0.4067, 0.5483, 0.8414], ["Ti", 0.8253, 0.8377, 0.6962], ["O", 0.1656, 0.6616, 0.7275], ["Sc", 0.4814, 0.1691, 0.6996], ["N", 0.6733, 0.839, 0.6783], ["Ti", 0.9885, 0.3738, 0.8173], ["O", 0.634, 0.4671, 0.9092], ["O", 0.6166, 0.0153, 0.9043], ["Ti", 0.55, 0.2242, 0.8136], ["O", 0.785, 0.2967, 0.9125], ["Sc", 0.1518, 0.7108, 0.9267], ["O", 0.6413, 0.3169, 0.9588], ["Ti", 0.6029, 0.5856, 0.8243], ["Sc", 0.4869, 0.6595, 0.704], ["Sc", 0.5025, 0.8287, 0.9358], ["N", 0.5366, 0.6745, 0.7896], ["O", 0.1636, 0.4967, 0.7898], ["N", 0.536, 0.0517, 0.7951], ["O", 0.8332, 0.6783, 0.6787], ["Ti", 0.6167, 0.1561, 0.9308], ["O", 0.024, 0.004, 0.9574], ["O", 0.3045, 0.9612, 0.8447], ["Ti", 0.9772, 0.018, 0.7501], ["Ti", 0.3367, 0.9536, 0.8049], ["O", 0.7101, 0.7236, 0.8477], ["O", 0.8548, 0.0127, 0.7206], ["O", 0.0133, 0.3368, 0.7202], ["O", 0.2085, 0.9075, 0.9002], ["Sc", 0.331, 0.837, 0.7034], ["O", 0.4846, 0.8326, 0.8579], ["N", 0.4981, 0.0052, 0.6805], ["O", 0.3361, 0.7735, 0.7939], ["O", 0.3132, 0.1501, 0.6759], ["Sc", 0.3392, 0.2247, 0.7538], ["Ti", 0.9661, 0.7667, 0.8003], ["Sc", 0.1293, 0.9603, 0.8644], ["Sc", 0.5057, 0.32, 0.8749], ["O", 0.9767, 0.6214, 0.9011], ["O", 0.3109, 0.3714, 0.785], ["N", 0.4721, 0.1697, 0.9123], ["O", 0.1991, 0.6358, 0.853], ["O", 0.8313, 0.174, 0.6762], ["N", 0.1624, 0.356, 0.9557], ["Ti", 0.3201, 0.4869, 0.9356], ["Sc", 0.6477, 0.4929, 0.7035], ["O", 0.0764, 0.0465, 0.8298], ["O", 0.693, 0.1693, 0.7321], ["O", 0.4896, 0.4943, 0.9583], ["O", 0.101, 0.0768, 0.8994], ["O", 0.8253, 0.1968, 0.819], ["Ti", 0.3521, 0.6526, 0.8708], ["Sc", 0.9918, 0.6796, 0.7134], ["O", 0.3025, 0.2331, 0.8557], ["N", 0.3253, 0.6671, 0.6785], ["O", 0.1434, 0.1684, 0.729], ["O", 0.6784, 0.6832, 0.7245], ["Sc", 0.1253, 0.3474, 0.7581], ["N", 0.9976, 0.4981, 0.9533], ["Ti", 0.9871, 0.3307, 0.9378], ["O", 0.655, 0.8137, 0.9591], ["Sc", 0.0077, 0.6034, 0.8571], ["O", 0.8117, 0.0287, 0.8584], ["O", 0.9223, 0.3939, 0.8552], ["O", 0.6866, 0.3191, 0.7865], ["Sc", 0.1437, 0.6644, 0.7748], ["O", 0.0565, 0.1627, 0.782], ["O", 0.8052, 0.4807, 0.7278], ["Sc", 0.4188, 0.9615, 0.8809], ["Ti", 0.2257, 0.2135, 0.8174], ["O", 0.912, 0.8908, 0.786], ["O", 0.1045, 0.3029, 0.8354], ["O", 0.5756, 0.4068, 0.8341], ["Sc", 0.7864, 0.1965, 0.8694], ["O", 0.1763, 0.8501, 0.9585], ["N", 0.1566, 0.8431, 0.6815], ["O", 0.2929, 0.5034, 0.7277], ["O", 0.9714, 0.5506, 0.8083], ["Sc", 0.0153, 0.1879, 0.6935], ["Sc", 0.1715, 0.2876, 0.8814], ["Sc", 0.9235, 0.0356, 0.9235], ["O", 0.5015, 0.3314, 0.7285], ["Sc", 0.5297, 0.8641, 0.7771], ["O", 0.8592, 0.1667, 0.9576], ["Sc", 0.8226, 0.4913, 0.9296], ["Ti", 0.1606, 0.9945, 0.7005], ["N", 0.9929, 0.8815, 0.7265], ["Ti", 0.1776, 0.5157, 0.6993], ["O", 0.7998, 0.849, 0.9073], ["O", 0.9959, 0.5077, 0.6795], ["O", 0.5123, 0.5204, 0.6773], ["O", 0.8076, 0.6375, 0.9568], ["N", 0.9715, 0.6753, 0.7607]]}, "structure_after_r2scan": {"lattice_angstrom": [[9.567, 5.524, 0.0], [-9.567, 5.524, 0.0], [0.0, 0.0, 44.198]], "sites_fractional": [["Ga", 0.0014, 0.5041, 0.6365], ["Ga", 0.1678, 0.8355, 0.6373], ["Ga", 0.001, 0.0016, 0.6318], ["Ga", 0.1701, 0.3416, 0.6318], ["Ga", 0.3354, 0.6705, 0.6357], ["Ga", 0.3318, 0.1665, 0.6341], ["Ga", 0.5012, 0.5039, 0.6355], ["Ga", 0.6667, 0.8354, 0.6354], ["Ga", 0.4994, 0.0006, 0.6376], ["Ga", 0.6663, 0.3343, 0.6349], ["Ga", 0.8345, 0.6697, 0.6352], ["Ga", 0.832, 0.1689, 0.6338], ["N", 0.1666, 0.669, 0.6212], ["N", 0.3332, 0.9998, 0.6206], ["N", 0.1677, 0.1711, 0.6197], ["N", 0.3382, 0.5061, 0.6197], ["N", 0.5013, 0.8365, 0.6206], ["N", 0.4999, 0.3356, 0.6211], ["N", 0.669, 0.6692, 0.6204], ["N", 0.8336, 0.0028, 0.6198], ["N", 0.6651, 0.168, 0.6206], ["N", 0.8338, 0.5023, 0.6215], ["N", 0.0014, 0.8337, 0.6204], ["N", 0.9984, 0.3373, 0.62], ["Ga", 0.1667, 0.6672, 0.5769], ["Ga", 0.3334, 0.9991, 0.5767], ["Ga", 0.1673, 0.1674, 0.5755], ["Ga", 0.335, 0.5019, 0.5758], ["Ga", 0.5001, 0.8341, 0.5767], ["Ga", 0.5, 0.3339, 0.5765], ["Ga", 0.6671, 0.6672, 0.5764], ["Ga", 0.8326, 0.0001, 0.5758], ["Ga", 0.6655, 0.1661, 0.5764], ["Ga", 0.8338, 0.5004, 0.5767], ["Ga", 0.0007, 0.8325, 0.5761], ["Ga", 0.9991, 0.3342, 0.576], ["N", 0.0, 0.5, 0.5616], ["N", 0.1667, 0.8333, 0.5616], ["N", 0.0, 0.0, 0.5616], ["N", 0.1667, 0.3333, 0.5616], ["N", 0.3333, 0.6667, 0.5616], ["N", 0.3333, 0.1667, 0.5616], ["N", 0.5, 0.5, 0.5616], ["N", 0.6667, 0.8333, 0.5616], ["N", 0.5, 0.0, 0.5616], ["N", 0.6667, 0.3333, 0.5616], ["N", 0.8333, 0.6667, 0.5616], ["N", 0.8333, 0.1667, 0.5616], ["Ga", 0.0, 0.5, 0.5173], ["Ga", 0.1667, 0.8333, 0.5173], ["Ga", 0.0, 0.0, 0.5173], ["Ga", 0.1667, 0.3333, 0.5173], ["Ga", 0.3333, 0.6667, 0.5173], ["Ga", 0.3333, 0.1667, 0.5173], ["Ga", 0.5, 0.5, 0.5173], ["Ga", 0.6667, 0.8333, 0.5173], ["Ga", 0.5, 0.0, 0.5173], ["Ga", 0.6667, 0.3333, 0.5173], ["Ga", 0.8333, 0.6667, 0.5173], ["Ga", 0.8333, 0.1667, 0.5173], ["N", 0.1667, 0.6667, 0.5028], ["N", 0.3333, 1.0, 0.5028], ["N", 0.1667, 0.1667, 0.5028], ["N", 0.3333, 0.5, 0.5028], ["N", 0.5, 0.8333, 0.5028], ["N", 0.5, 0.3333, 0.5028], ["N", 0.6667, 0.6667, 0.5028], ["N", 0.8333, 1.0, 0.5028], ["N", 0.6667, 0.1667, 0.5028], ["N", 0.8333, 0.5, 0.5028], ["N", 0.0, 0.8333, 0.5028], ["N", 1.0, 0.3333, 0.5028], ["Ga", 0.1667, 0.6667, 0.4585], ["Ga", 0.3333, 1.0, 0.4585], ["Ga", 0.1667, 0.1667, 0.4585], ["Ga", 0.3333, 0.5, 0.4585], ["Ga", 0.5, 0.8333, 0.4585], ["Ga", 0.5, 0.3333, 0.4585], ["Ga", 0.6667, 0.6667, 0.4585], ["Ga", 0.8333, 1.0, 0.4585], ["Ga", 0.6667, 0.1667, 0.4585], ["Ga", 0.8333, 0.5, 0.4585], ["Ga", 0.0, 0.8333, 0.4585], ["Ga", 1.0, 0.3333, 0.4585], ["N", 0.0, 0.5, 0.444], ["N", 0.1667, 0.8333, 0.444], ["N", 0.0, 0.0, 0.444], ["N", 0.1667, 0.3333, 0.444], ["N", 0.3333, 0.6667, 0.444], ["N", 0.3333, 0.1667, 0.444], ["N", 0.5, 0.5, 0.444], ["N", 0.6667, 0.8333, 0.444], ["N", 0.5, 0.0, 0.444], ["N", 0.6667, 0.3333, 0.444], ["N", 0.8333, 0.6667, 0.444], ["N", 0.8333, 0.1667, 0.444], ["Ga", 0.0, 0.5, 0.3998], ["Ga", 0.1667, 0.8333, 0.3998], ["Ga", 0.0, 0.0, 0.3998], ["Ga", 0.1667, 0.3333, 0.3998], ["Ga", 0.3333, 0.6667, 0.3998], ["Ga", 0.3333, 0.1667, 0.3998], ["Ga", 0.5, 0.5, 0.3998], ["Ga", 0.6667, 0.8333, 0.3998], ["Ga", 0.5, 0.0, 0.3998], ["Ga", 0.6667, 0.3333, 0.3998], ["Ga", 0.8333, 0.6667, 0.3998], ["Ga", 0.8333, 0.1667, 0.3998], ["N", 0.1667, 0.6667, 0.3853], ["N", 0.3333, 1.0, 0.3853], ["N", 0.1667, 0.1667, 0.3853], ["N", 0.3333, 0.5, 0.3853], ["N", 0.5, 0.8333, 0.3853], ["N", 0.5, 0.3333, 0.3853], ["N", 0.6667, 0.6667, 0.3853], ["N", 0.8333, 1.0, 0.3853], ["N", 0.6667, 0.1667, 0.3853], ["N", 0.8333, 0.5, 0.3853], ["N", 0.0, 0.8333, 0.3853], ["N", 1.0, 0.3333, 0.3853], ["H", 0.3333, 1.0, 0.3622], ["H", 0.1667, 0.1667, 0.3622], ["H", 0.3333, 0.5, 0.3622], ["H", 0.5, 0.8333, 0.3622], ["H", 0.6667, 0.6667, 0.3622], ["H", 0.6667, 0.1667, 0.3622], ["H", 0.8333, 0.5, 0.3622], ["H", 0.0, 0.8333, 0.3622], ["H", 1.0, 0.3333, 0.3622], ["Ga", 0.9998, 0.4978, 0.9966], ["Ga", 0.1663, 0.8318, 1.0], ["Ga", 0.0011, 0.997, 0.9988], ["Ga", 0.165, 0.3312, 0.9989], ["Ga", 0.3315, 0.6615, 0.0002], ["Ga", 0.3322, 0.1668, 0.0031], ["Ga", 0.4993, 0.499, 0.001], ["Ga", 0.6652, 0.8285, 0.0005], ["Ga", 0.5009, 0.9989, 0.001], ["Ga", 0.6655, 0.3304, 0.0008], ["Ga", 0.8312, 0.6614, 0.9981], ["Ga", 0.8358, 0.1634, 0.0001], ["N", 0.1655, 0.664, 0.0135], ["N", 0.3339, 0.999, 0.0148], ["N", 0.1635, 0.1652, 0.0148], ["N", 0.332, 0.4965, 0.0148], ["N", 0.498, 0.8301, 0.0146], ["N", 0.5013, 0.3336, 0.0153], ["N", 0.667, 0.6632, 0.0147], ["N", 0.8336, 0.996, 0.0138], ["N", 0.6693, 0.1653, 0.0144], ["N", 0.8338, 0.497, 0.0136], ["N", 0.9974, 0.8289, 0.0137], ["N", 0.9996, 0.3326, 0.0142], ["Ga", 0.166, 0.6657, 0.058], ["Ga", 0.3333, 0.9993, 0.059], ["Ga", 0.1653, 0.1668, 0.0588], ["Ga", 0.3328, 0.4993, 0.0588], ["Ga", 0.4996, 0.8326, 0.0587], ["Ga", 0.5008, 0.3341, 0.0593], ["Ga", 0.6673, 0.6662, 0.0586], ["Ga", 0.8338, 0.9996, 0.0583], ["Ga", 0.6676, 0.1668, 0.0587], ["Ga", 0.8343, 0.5002, 0.0579], ["Ga", 0.9991, 0.8325, 0.0581], ["Ga", 0.0003, 0.3341, 0.0581], ["N", 0.0, 0.5, 0.0732], ["N", 0.1667, 0.8333, 0.0732], ["N", 0.0, 0.0, 0.0732], ["N", 0.1667, 0.3333, 0.0732], ["N", 0.3333, 0.6667, 0.0732], ["N", 0.3333, 0.1667, 0.0732], ["N", 0.5, 0.5, 0.0732], ["N", 0.6667, 0.8333, 0.0732], ["N", 0.5, 0.0, 0.0732], ["N", 0.6667, 0.3333, 0.0732], ["N", 0.8333, 0.6667, 0.0732], ["N", 0.8333, 0.1667, 0.0732], ["Ga", 0.0, 0.5, 0.1175], ["Ga", 0.1667, 0.8333, 0.1175], ["Ga", 0.0, 0.0, 0.1175], ["Ga", 0.1667, 0.3333, 0.1175], ["Ga", 0.3333, 0.6667, 0.1175], ["Ga", 0.3333, 0.1667, 0.1175], ["Ga", 0.5, 0.5, 0.1175], ["Ga", 0.6667, 0.8333, 0.1175], ["Ga", 0.5, 0.0, 0.1175], ["Ga", 0.6667, 0.3333, 0.1175], ["Ga", 0.8333, 0.6667, 0.1175], ["Ga", 0.8333, 0.1667, 0.1175], ["N", 0.1667, 0.6667, 0.132], ["N", 0.3333, 1.0, 0.132], ["N", 0.1667, 0.1667, 0.132], ["N", 0.3333, 0.5, 0.132], ["N", 0.5, 0.8333, 0.132], ["N", 0.5, 0.3333, 0.132], ["N", 0.6667, 0.6667, 0.132], ["N", 0.8333, 1.0, 0.132], ["N", 0.6667, 0.1667, 0.132], ["N", 0.8333, 0.5, 0.132], ["N", 0.0, 0.8333, 0.132], ["N", 1.0, 0.3333, 0.132], ["Ga", 0.1667, 0.6667, 0.1763], ["Ga", 0.3333, 1.0, 0.1763], ["Ga", 0.1667, 0.1667, 0.1763], ["Ga", 0.3333, 0.5, 0.1763], ["Ga", 0.5, 0.8333, 0.1763], ["Ga", 0.5, 0.3333, 0.1763], ["Ga", 0.6667, 0.6667, 0.1763], ["Ga", 0.8333, 1.0, 0.1763], ["Ga", 0.6667, 0.1667, 0.1763], ["Ga", 0.8333, 0.5, 0.1763], ["Ga", 0.0, 0.8333, 0.1763], ["Ga", 1.0, 0.3333, 0.1763], ["N", 0.0, 0.5, 0.1908], ["N", 0.1667, 0.8333, 0.1908], ["N", 0.0, 0.0, 0.1908], ["N", 0.1667, 0.3333, 0.1908], ["N", 0.3333, 0.6667, 0.1908], ["N", 0.3333, 0.1667, 0.1908], ["N", 0.5, 0.5, 0.1908], ["N", 0.6667, 0.8333, 0.1908], ["N", 0.5, 0.0, 0.1908], ["N", 0.6667, 0.3333, 0.1908], ["N", 0.8333, 0.6667, 0.1908], ["N", 0.8333, 0.1667, 0.1908], ["Ga", 0.0, 0.5, 0.235], ["Ga", 0.1667, 0.8333, 0.235], ["Ga", 0.0, 0.0, 0.235], ["Ga", 0.1667, 0.3333, 0.235], ["Ga", 0.3333, 0.6667, 0.235], ["Ga", 0.3333, 0.1667, 0.235], ["Ga", 0.5, 0.5, 0.235], ["Ga", 0.6667, 0.8333, 0.235], ["Ga", 0.5, 0.0, 0.235], ["Ga", 0.6667, 0.3333, 0.235], ["Ga", 0.8333, 0.6667, 0.235], ["Ga", 0.8333, 0.1667, 0.235], ["N", 0.1667, 0.6667, 0.2495], ["N", 0.3333, 1.0, 0.2495], ["N", 0.1667, 0.1667, 0.2495], ["N", 0.3333, 0.5, 0.2495], ["N", 0.5, 0.8333, 0.2495], ["N", 0.5, 0.3333, 0.2495], ["N", 0.6667, 0.6667, 0.2495], ["N", 0.8333, 1.0, 0.2495], ["N", 0.6667, 0.1667, 0.2495], ["N", 0.8333, 0.5, 0.2495], ["N", 0.0, 0.8333, 0.2495], ["N", 1.0, 0.3333, 0.2495], ["H", 0.3333, 1.0, 0.2726], ["H", 0.1667, 0.1667, 0.2726], ["H", 0.3333, 0.5, 0.2726], ["H", 0.5, 0.8333, 0.2726], ["H", 0.6667, 0.6667, 0.2726], ["H", 0.6667, 0.1667, 0.2726], ["H", 0.8333, 0.5, 0.2726], ["H", 0.0, 0.8333, 0.2726], ["H", 1.0, 0.3333, 0.2726], ["O", 0.1554, 0.8632, 0.7892], ["O", 0.6659, 0.3363, 0.6778], ["Sc", 0.6675, 0.8437, 0.8741], ["O", 0.3544, 0.3414, 0.9105], ["N", 0.7421, 0.987, 0.7777], ["Ti", 0.7376, 0.1554, 0.7766], ["Sc", 0.6709, 0.6681, 0.9307], ["O", 0.5141, 0.6804, 0.906], ["O", 0.3204, 0.0425, 0.7282], ["O", 0.9325, 0.3119, 0.7746], ["Sc", 0.1971, 0.0184, 0.9343], ["N", 0.7521, 0.6149, 0.7931], ["O", 0.3369, 0.7724, 0.9061], ["O", 0.228, 0.4822, 0.9004], ["Sc", 0.6654, 0.0007, 0.7047], ["Ti", 0.3486, 0.546, 0.8037], ["Sc", 0.8999, 0.0548, 0.8163], ["Sc", 0.7165, 0.753, 0.7681], ["O", 0.5232, 0.0009, 0.9594], ["O", 0.005, 0.0022, 0.6743], ["O", 0.1615, 0.3585, 0.673], ["O", 0.3383, 0.6505, 0.9578], ["O", 0.9969, 0.7698, 0.8422], ["O", 0.3346, 0.181, 0.9616], ["O", 0.585, 0.1884, 0.8545], ["O", 0.9778, 0.2285, 0.9012], ["Sc", 0.8376, 0.3344, 0.7047], ["N", 0.3592, 0.1567, 0.7977], ["Ti", 0.4761, 0.3176, 0.9368], ["O", 0.5025, 0.8345, 0.7302], ["Ti", 0.8189, 0.5102, 0.773], ["N", 0.405, 0.5399, 0.8423], ["Ti", 0.8285, 0.8367, 0.6968], ["O", 0.1685, 0.6597, 0.7275], ["Sc", 0.4879, 0.1683, 0.7003], ["N", 0.6795, 0.8392, 0.6783], ["Ti", 0.9871, 0.3712, 0.817], ["O", 0.6309, 0.4629, 0.909], ["O", 0.6136, 0.0095, 0.9039], ["Ti", 0.5565, 0.2252, 0.8135], ["O", 0.7816, 0.2922, 0.9119], ["Sc", 0.1493, 0.7061, 0.9265], ["O", 0.6393, 0.3125, 0.9583], ["Ti", 0.6017, 0.5847, 0.8247], ["Sc", 0.4887, 0.6555, 0.7048], ["Sc", 0.5006, 0.8245, 0.936], ["N", 0.5308, 0.6698, 0.7902], ["O", 0.1656, 0.4975, 0.7895], ["N", 0.5355, 0.0531, 0.7943], ["O", 0.8383, 0.6793, 0.6788], ["Ti", 0.6145, 0.1514, 0.9302], ["O", 0.0232, 0.002, 0.9572], ["O", 0.3048, 0.96, 0.8445], ["Ti", 0.9891, 0.0142, 0.7496], ["Ti", 0.334, 0.9555, 0.8044], ["O", 0.7093, 0.7226, 0.848], ["O", 0.8586, 0.0067, 0.7219], ["O", 0.0176, 0.3377, 0.7203], ["O", 0.2057, 0.9007, 0.8999], ["Sc", 0.3362, 0.8336, 0.7036], ["O", 0.4816, 0.8271, 0.8578], ["N", 0.503, 0.0038, 0.6806], ["O", 0.3329, 0.78, 0.7938], ["O", 0.3213, 0.1505, 0.6758], ["Sc", 0.3429, 0.2259, 0.7534], ["Ti", 0.964, 0.7669, 0.8003], ["Sc", 0.1274, 0.9554, 0.8642], ["Sc", 0.5036, 0.3164, 0.8743], ["O", 0.9755, 0.6149, 0.9006], ["O", 0.312, 0.3686, 0.7849], ["N", 0.4695, 0.1638, 0.9117], ["O", 0.1983, 0.6272, 0.8524], ["O", 0.8351, 0.1718, 0.6766], ["N", 0.1609, 0.3512, 0.9558], ["Ti", 0.3181, 0.482, 0.9358], ["Sc", 0.6524, 0.4932, 0.7035], ["O", 0.0754, 0.0423, 0.8301], ["O", 0.698, 0.1692, 0.7318], ["O", 0.4859, 0.4883, 0.9582], ["O", 0.1002, 0.0733, 0.8989], ["O", 0.8197, 0.1925, 0.8197], ["Ti", 0.3511, 0.6466, 0.871], ["Sc", 0.9969, 0.6786, 0.713], ["O", 0.3008, 0.2292, 0.8555], ["N", 0.3298, 0.6651, 0.6786], ["O", 0.1487, 0.1696, 0.7282], ["O", 0.6837, 0.6845, 0.7249], ["Sc", 0.1262, 0.3427, 0.7587], ["N", 0.9955, 0.494, 0.9532], ["Ti", 0.9874, 0.3277, 0.9378], ["O", 0.6496, 0.8059, 0.9594], ["Sc", 0.0077, 0.5997, 0.8566], ["O", 0.8138, 0.0263, 0.8587], ["O", 0.9186, 0.391, 0.8549], ["O", 0.6998, 0.321, 0.7875], ["Sc", 0.1427, 0.6641, 0.7752], ["O", 0.0682, 0.1554, 0.7815], ["O", 0.8092, 0.4806, 0.7275], ["Sc", 0.4144, 0.9543, 0.8809], ["Ti", 0.2273, 0.2074, 0.8166], ["O", 0.9113, 0.891, 0.7855], ["O", 0.0963, 0.2945, 0.8344], ["O", 0.575, 0.4053, 0.8337], ["Sc", 0.7854, 0.1938, 0.8689], ["O", 0.1751, 0.8459, 0.9584], ["N", 0.1635, 0.8426, 0.6811], ["O", 0.2976, 0.5023, 0.7275], ["O", 0.9708, 0.5472, 0.8073], ["Sc", 0.0197, 0.1869, 0.694], ["Sc", 0.1705, 0.2822, 0.8809], ["Sc", 0.9242, 0.0336, 0.9228], ["O", 0.508, 0.333, 0.7289], ["Sc", 0.5245, 0.8615, 0.7777], ["O", 0.8597, 0.1657, 0.9577], ["Sc", 0.8197, 0.4864, 0.929], ["Ti", 0.1684, 0.9942, 0.6998], ["N", 0.0047, 0.8807, 0.7262], ["Ti", 0.18, 0.5131, 0.6999], ["O", 0.7967, 0.846, 0.9077], ["O", 0.9992, 0.5068, 0.6794], ["O", 0.5167, 0.5203, 0.6773], ["O", 0.8042, 0.632, 0.9568], ["N", 0.9712, 0.6739, 0.7608]]}, "definitions": "The barrier for holes is the channel's valence edge less the insulator's, and that for electrons is the insulator's conduction edge less the channel's. By our own rule, the glass's valence edge passes over one filled level for every 20 anions, which in oxides usually puts it 0.2 to 0.7 eV under the highest, and with nitrogen can put it further. Its conduction edge passes over up to as many empty levels that are spread over fewer than ten atoms.", "run_times": ["r²SCAN and HSE06 on the channel's crystal (4 atoms): 11 s on 16 vCPUs (Intel Xeon).", "melt, quench and vibrations of the glass with PET-MAD, 6 runs (107 atoms): 1,372 to 1,463 s each on 4 vCPUs (Intel Xeon).", "r²SCAN relaxation of the glass in the DFT code, 6 runs (107 atoms): 263 to 483 s each on 16 vCPUs (AMD EPYC, Intel Xeon).", "levels of the glass in the DFT code, once with HSE06 and twice with dielectric-dependent PBE0, 6 runs (107 atoms): 441 to 778 s each on 16 vCPUs (Intel Xeon).", "melt and quench of the insulator on the channel with PET-MAD, 10 runs (291 atoms): 574 to 1,604 s each on 16 vCPUs (AMD EPYC, Intel Xeon).", "r²SCAN relaxation of the stack in the DFT code, 10 runs (381 atoms): 339 to 1,363 s each on 16 vCPUs (Intel Xeon)."]}